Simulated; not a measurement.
{"formula": "RhPd2Al3", "space_group": "P4/mmm", "property": "orbital make-up of the electronic states", "method": {"name": "r²SCAN, with Löwdin's projections of the states", "program": "our DFT code", "known_error": "In our tests on 61 crystals, our DFT code and VASP agreed within 0.05 eV on a centre and 1 point on a share nine times in ten, but another choice of orbitals often changes a share by 10 to 60% of itself, and typically moves a centre by 0.1 eV, or by 0.3 for an early metal's d and 0.7 for a metal's p."}, "notes": ["Our DFT code projects the states on free atoms' orbitals, made orthogonal by Löwdin's method, and our own script averages over energy, so counts and shares are approximate.", "A shell's centre is the mean energy of the middle 80% of its filled states, over all its element's atoms, and its marks are the means around their 10% and 90% points. Its count includes its share of the bonds, so a formally empty shell has one too.", "Energies are from the Fermi level, and states are counted down to −12 eV, or −17 for Al 3p. A shell may have gaps between its marks, so its centre is a mean and needn't be a level. Weight in a distant band can pull a mark far out, and the centre too.", "Densities of states are of both spins, and are converged to about 5%, except beside narrow peaks and in dips. Those at the Fermi level are averaged over about 0.1 eV, so beside a steep edge they take in its tail.", "The rest of the states lies in shells that aren't named, such as most elements' outer s, or in no orbital, as between the atoms. Most metals' empty p shells aren't projected on, so their neighbours' counts and shares take in part of that weight."], "values": {"filled_shells": {"Rh 4d": {"electrons_per_atom": 8.5, "centre_eV": -3.49, "lower_mark_eV": -5.9, "upper_mark_eV": -1.9}, "Pd 4d": {"electrons_per_atom": 9.4, "centre_eV": -4.2, "lower_mark_eV": -6.2, "upper_mark_eV": -2.4}, "Al 3p": {"electrons_per_atom": 2.1, "centre_eV": -4.53, "lower_mark_eV": -8.1, "upper_mark_eV": -0.9}}, "states_at_the_fermi_level_per_eV_per_atom": 0.3, "mean_states_per_eV_per_atom_in_ranges_from_the_fermi_level": {"−1.5 to 0 eV": 0.31, "−0.3 to 0 eV": 0.28, "0 to 0.3 eV": 0.38, "0 to 1.5 eV": 0.3}, "shares_at_the_fermi_level_percent": {"Al 3p": 41, "Pd 4d": 23, "Rh 4d": 21, "the rest": 15}, "states_at_the_fermi_level_per_eV_per_atom_of_its_element": {"Rh 4d": 0.37, "Pd 4d": 0.2, "Al 3p": 0.25}}, "structure": {"cell": {"a": 2.975, "c": 9.405}, "sites": [["Rh", "1a", 0, 0, 0], ["Pd", "2g", 0, 0, 0.3283], ["Al", "1d", 0.5, 0.5, 0.5], ["Al", "2h", 0.5, 0.5, 0.1606]], "relaxed_in": "r²SCAN", "starting_structure": "a calculated one from the Alexandria database"}, "ground_state": {"method": "r²SCAN", "program": "our DFT code", "energy_above_hull_meV_per_atom": 37, "magnetic_order": "none"}, "notes_on_the_results": {"notes": ["Within 1.5 eV of the Fermi level the density of states, per eV and atom and averaged over about 0.1 eV, is highest (0.42) at +0.20 eV. It stays above half of that from −1.23 to +1.48 eV. Within 1.5 eV of the Fermi level it is lowest (0.16) at −1.40 eV."]}, "run_times": {"this_property": ["Our DFT code, r²SCAN single point with density of states (6 atoms, 576 k-points, 3,388-point k-mesh for the density of states): 25 s on 4 vCPUs (AMD EPYC)."]}}